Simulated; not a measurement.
{"formula": "SrMg3(CO3)4", "space_group": "R32", "property": "elastic stiffness", "method": {"name": "r²SCAN, from the stresses under strains of about 1% with the atoms relaxed, at 0 K", "program": "dft", "known_error": "In our tests of r²SCAN on semiconductors and insulators without moments, the bulk modulus was typically 6% from the measured one (167 crystals), and the shear modulus 4%, mostly too high (57)."}, "notes": ["The constants are the independent ones, in Voigt's notation, with x along a and y in the plane of a and b.", "The first three moduli are a polycrystal's, as Hill's means of Reuss's and Voigt's bounds, and they give the sound speeds and the Debye temperature. The hydrostatic bulk modulus is a single crystal's, in the limit of zero pressure. The minimum conductivity is Cahill's estimate of what vibrations alone would carry in the same solid fully disordered, at high temperature, and isn't the crystal's.", "An elastically stable crystal can still have unstable vibrations.", "The remaining notes are on the crystal's structure and ground state.", "The gap in r²SCAN is typically 20 to 30% too narrow, by our tests."], "structure": {"cell": {"a": 9.576, "c": 7.902}, "sites": [["Sr", "3a", 0, 0, 0], ["Mg", "9d", 0.5466, 0, 0], ["C", "3b", 0, 0, 0.5], ["C", "9e", 0.4517, 0, 0.5], ["O", "9e", 0.5874, 0, 0.5], ["O", "9e", 0.8654, 0, 0.5], ["O", "18f", 0.0124, 0.2131, 0.1899]], "relaxed_in": "r²SCAN", "starting_structure": "a calculated one from the Alexandria database"}, "values": {"bulk_modulus_GPa": 105, "shear_modulus_GPa": 42.6, "young_modulus_GPa": 113, "poisson_ratio": 0.32, "elastically_stable": true, "elastic_constants_GPa": {"C11": 212, "C12": 101, "C13": 61.8, "C33": 124, "C44": 38.1, "C14": 21.4}, "density_g_per_cm3": 3.18, "hydrostatic_bulk_modulus_GPa": 99.2, "bulk_modulus_bounds_GPa": [99.2, 111], "shear_modulus_bounds_GPa": [37.3, 48.0], "universal_anisotropy_index": 1.5, "bulk_over_shear_modulus": 2.46, "young_moduli_along_x_y_z_GPa": [130, 130, 99.3], "linear_compressibilities_along_x_y_z_per_TPa": [1.99, 1.99, 6.09], "longitudinal_sound_speed_km_per_s": 7.13, "transverse_sound_speed_km_per_s": 3.66, "mean_sound_speed_km_per_s": 4.1, "debye_temperature_K": 558, "minimum_lattice_thermal_conductivity_W_per_m_K": 1.7}, "ground_state": {"method": "r²SCAN", "program": "dft", "energy_above_hull_meV_per_atom": 13, "magnetic_order": "none"}, "run_times": {"this_property": ["r²SCAN relaxation in a fixed cell for the elastic constants, 5 runs (20 atoms, 100 k-points): from 14 s (4 steps) to 28 s (6 steps) on 16 vCPUs (AMD EPYC), summing to 1.8 min."]}}